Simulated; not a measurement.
{"formula": "Pr3RuO7", "space_group": "Amm2", "property": "magnetic ground state among collinear orders", "method": {"name": "r²SCAN", "program": "our DFT code", "known_error": "On insulators without a U in our tests, it told rightly whether a magnet has a net moment or is an antiferromagnet in 124 of 135, missed measured ordered moments by 0.4 μB on average, and gave an order to 9 of 22 that really have none. Its competing phases and elements may have used one too. Put on one zero, their energies agreed within 0.13 meV per atom in nine of ten, but about one magnetic run in fifty ended in another state."}, "notes": ["The moments are spins alone, and a site's is that within a sphere whose radius is about 0.4 of its atom's shortest bond. That holds only a third to three quarters of a 4d or 5d ion's spin.", "A label such as O2 counts that element's sites, in the structure's order.", "Pr is calculated as trivalent, with its 4f electrons held in the core, so their moment and levels are left out. Its PAW file is pslibrary's, regenerated with an added f projector that was set by agreement with VASP.", "Pr's filled 4f level can really lie above the anions' bands, and narrow the gap greatly."], "caution": "Some of these results are doubtful; see the notes after them.", "structure": {"cell": {"a": 7.563, "b": 11.047, "c": 7.537}, "sites": [["Pr", "4c", 0.2476, 0, 0], ["Pr", "4d", 0, 0.2177, 0.3402], ["Pr", "4e", 0.5, 0.2241, 0.7189], ["Ru", "4c", 0.2515, 0, 0.533], ["O", "2a", 0, 0, 0.4578], ["O", "2b", 0.5, 0, 0.6184], ["O", "4d", 0, 0.1329, 0.058], ["O", "4e", 0.5, 0.1306, 0], ["O", "8f", 0.2107, 0.124, 0.7196], ["O", "8f", 0.2938, 0.1259, 0.3618]], "relaxed_in": "r²SCAN", "starting_structure": "a measured one from the Crystallography Open Database"}, "values": {"magnetic_order_without_4f_moments": "antiferromagnetic", "kind_of_order_is_decided_in_this_method": true, "net_moment_without_4f_moments_μB_per_formula_unit": 0.0, "site_moments_without_4f_moments_μB": {"Ru": [1.53, -1.53], "O2": [0.1, -0.1], "O5": [0.11, -0.11], "O6": [0.19, -0.19]}, "list_of_orders": [{"order": "spins opposed in none of the Ru–Ru pairs at 3.79 Å and half at 6.67 Å", "energy_meV_per_magnetic_atom": -3.3}, {"order": "spins opposed in none of the Ru–Ru pairs at 3.79 Å and all at 6.67 Å", "energy_meV_per_magnetic_atom": -2.2}, {"order": "the ground state's order (spins opposed in half of the Ru–Ru pairs at 3.79 Å and half at 6.67 Å)", "energy_meV_per_magnetic_atom": -0.4}, {"order": "parallel spins", "energy_meV_per_magnetic_atom": 0}, {"order": "spins opposed in all of the Ru–Ru pairs at 3.79 Å and half at 6.67 Å", "energy_meV_per_magnetic_atom": 1.0}]}, "measured": ["The measured magnetic order is antiferromagnetic, at 2 K, by magnetometry, on a single crystal (Freamat et al., arXiv:cond-mat/0503225, 2005). The calculation holds the 4f electrons of Pr in the core, and so leaves out their moments.", "A real order can be non-collinear, or repeat over a longer distance than any of the few arrangements that are calculated."], "ground_state": {"method": "r²SCAN", "program": "our DFT code", "energy_above_hull_meV_per_atom": 0}, "notes_on_the_results": {"notes": ["By their coarse meshes of k-points, the list's energies can be several meV off.", "The crystal's relaxation began in space group Cmcm with 22 atoms in the primitive cell, and didn't keep that symmetry.", "Spins are parallel out to 3.76 Å, and opposed in all of the Ru–Ru pairs at 3.80 Å. The spins form (111) layers 2.4 Å apart, two up and two down. The pairs that O bridges at over 140° are Ru–O–Ru at 3.76 Å (142°), all parallel; and Ru–O–Ru at 3.80 Å (147°), all opposed.", "This is the lowest state found from ten collinear starts. The list's distances and energies, per Ru, are from rougher runs with fewer k-points, on the structure to which parallel spins first relaxed. With the two compared states relaxed and with the full k-points, this state lies 4.1 meV per Ru below parallel spins. The order that is lowest in the list ends 8.3 meV per Ru above this one. It seems to lack the change of structure that this one has. So that difference may be no coupling of the spins, and the pattern of the opposed spins is in doubt. The list leaves out further states, from +1.0 up.", "Parallel spins gain 7.4 meV per Ru by a distortion that changes the crystal's symmetry, to which an opposed order led, and the comparison allows for that.", "Without a U, the gap in r²SCAN of a compound with moments on an open d shell can be several times too narrow.", "The ground state leaves out spin–orbit coupling, which is strong on Ru, and can change or remove the moments, and with them the order and any gap."]}}